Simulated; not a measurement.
{"material": "amorphous Fe₆₁B₂₄Si₁₅", "nominal_atomic_percent": {"B": 24.0, "Fe": 61.0, "Si": 15.0}, "how_its_cells_were_made": "The learned potential PET-OMat-S 1.0 cooled 4 melts of about 100 atoms (starting temperature 2400 to 2600 K) at 65 to 73 K/ps, with its pressure corrected to DFT's, to 45% of their starting temperature, and then to 300 K in a few ps. VASP, in r²SCAN at one k-point, with collinear spin from a ferromagnetic start, then relaxed each glass's atoms and volume at 0 K. So fast a quench leaves more disorder than a real glass has, and the composition may really crystallise or unmix.", "cell": "Number 4 of 4. One cell's values scatter about the glass's.", "atoms_in_the_cell": {"B": 24, "Fe": 61, "Si": 15}, "structure": {"method": "A learned potential's quench, relaxed in r²SCAN by VASP.", "cubic_cell_side_angstrom": 10.05, "positions_angstrom": {"B": [[5.22, 4.68, 8.47], [8.83, 4.05, 4.75], [10.01, 1.35, 1.77], [6.49, 5.04, 3.13], [2.05, 2.35, 6.91], [8.18, 1.33, 8.05], [8.18, 4.06, 2.99], [8.35, 7.92, 3.07], [1.19, 9.21, 8.18], [3.94, 3.29, 1.9], [6.06, 2.12, 5.85], [4.88, 2.95, 4.86], [6.43, 8.07, 6.63], [8.93, 6.95, 8.64], [9.68, 5.5, 5.53], [1.38, 6.53, 3.21], [1.89, 6.17, 8.72], [3.07, 4.25, 0.79], [6.74, 1.21, 7.08], [1.15, 3.4, 7.91], [5.58, 9.16, 4.07], [1.58, 3.21, 4.12], [9.63, 1.05, 5.53], [7.31, 0.07, 0.73]], "Fe": [[1.63, 1.27, 5.16], [8.29, 2.37, 6.27], [3.46, 3.42, 8.22], [7.35, 8.37, 4.8], [5.52, 8.9, 0.41], [6.65, 0.25, 8.85], [7.87, 1.58, 2.25], [8.15, 9.78, 6.57], [0.36, 9.27, 6.16], [5.39, 6.5, 7.62], [3.42, 2.25, 3.55], [9.95, 7.37, 4.51], [9.12, 9.13, 8.72], [2.63, 4.7, 3.05], [2.89, 9.22, 6.69], [9.27, 9.35, 1.46], [5.11, 3.6, 0.12], [4.02, 1.68, 6.41], [0.07, 5.38, 7.71], [6.0, 7.16, 3.03], [0.24, 4.77, 3.45], [1.09, 10.03, 0.12], [7.43, 5.39, 1.39], [3.03, 2.1, 0.45], [9.1, 3.32, 8.51], [6.49, 2.96, 8.15], [5.56, 1.22, 3.85], [2.87, 8.14, 9.04], [3.66, 5.63, 9.42], [0.23, 1.2, 7.6], [0.41, 3.47, 5.96], [9.37, 3.46, 1.35], [6.95, 9.41, 2.56], [7.08, 7.91, 8.59], [1.87, 6.07, 1.15], [4.71, 4.97, 4.24], [8.75, 1.24, 9.98], [5.66, 9.91, 6.01], [1.28, 7.33, 7.07], [7.45, 5.24, 8.76], [6.91, 3.46, 4.52], [1.49, 2.96, 2.0], [9.64, 9.77, 3.77], [4.7, 5.36, 1.81], [9.62, 6.74, 2.03], [4.15, 9.01, 2.69], [1.4, 4.36, 9.64], [5.36, 1.17, 1.33], [5.98, 3.22, 2.37], [9.69, 2.29, 3.77], [8.5, 7.16, 6.62], [1.75, 0.46, 2.68], [8.1, 5.95, 4.06], [2.55, 0.84, 8.35], [2.98, 3.73, 5.62], [7.95, 4.73, 6.51], [4.55, 7.78, 5.35], [0.58, 7.58, 9.71], [5.37, 4.24, 6.47], [2.01, 8.46, 4.35], [1.79, 5.81, 5.21]], "Si": [[3.28, 5.78, 7.06], [7.67, 0.87, 4.54], [1.4, 8.32, 1.98], [4.74, 1.49, 9.02], [5.8, 6.4, 10.01], [3.34, 9.9, 0.69], [3.87, 7.41, 1.02], [3.63, 0.08, 4.62], [4.87, 8.91, 7.99], [6.36, 6.19, 5.48], [7.33, 3.16, 0.33], [7.68, 7.73, 0.88], [9.45, 5.46, 0.05], [3.48, 6.86, 3.4], [0.8, 2.21, 9.8]]}}, "density": {"method": "The volume that VASP's r²SCAN gave after the learned potential's quench.", "known_error": "Against 31 measured amorphous metals it was 3% high on average, and its root-mean-square error in a change was 9%.", "g_per_cm3": 6.69}}